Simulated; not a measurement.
{"formula": "CaAl2SiO6", "space_group": "C2", "property": "effective masses", "method": {"name": "r²SCAN without spin–orbit coupling or phonons, as the bare bands' conductivity masses, averaged over each edge's carriers at 300 K", "program": "The DFT code and BoltzTraP2 26.3.1", "known_error": "We have no test on bands as narrow as its holes', whose masses depend strongly on the functional, and whose real carriers often hop as small polarons, while in our tests the electrons' masses of 12 semiconductors were 8% off HSE06's."}, "notes": ["A carrier's mass is the harmonic mean over directions.", "The distance to the next band is the least at one k-point, among the states within 0.1 eV of the edge.", "Coordinates of k are in the reciprocal axes of the conventional cell.", "The remaining notes are on the crystal's structure and ground state.", "The gap in r²SCAN is typically 20 to 30% too narrow, by our tests."], "values": {"electron_mass_mₑ": 0.46, "electron_masses_by_direction_mₑ": {"at 10° from a": 0.42, "along b": 0.47, "at 10° from the normal to the ab plane": 0.49}, "electron_density_of_states_mass_mₑ": 0.45, "effective_density_of_conduction_states_at_300_K_per_cm3": 7.7e+18, "conduction_bottom_at": "Γ", "distance_to_the_next_conduction_band_eV": 1.87, "hole_mass_mₑ": 20, "hole_masses_by_direction_mₑ": {"at 13° from the normal to the ab plane": 15, "at 13° from a": 18, "along b": 38}, "hole_density_of_states_mass_mₑ": 19, "effective_density_of_valence_states_at_300_K_per_cm3": 2.1e+21, "valence_top_at": "near k = (0.24, 0.03, 0.21)", "distance_to_the_next_valence_band_eV": 0.41}, "structure": {"cell": {"a": 9.604, "b": 8.633, "c": 5.281, "beta": 105.93}, "sites": [["Ca", "2a", 0, 0, 0], ["Ca", "2b", 0, 0.3775, 0.5], ["Al", "2a", 0, 0.5996, 0], ["Al", "2b", 0, 0.7789, 0.5], ["Al", "4c", 0.2146, 0.2878, 0.0368], ["Si", "4c", 0.2091, 0.0931, 0.5323], ["O", "4c", 0.0959, 0.7712, 0.8627], ["O", "4c", 0.1134, 0.6071, 0.3825], ["O", "4c", 0.1283, 0.4597, 0.928], ["O", "4c", 0.1389, 0.9244, 0.4458], ["O", "4c", 0.1431, 0.2031, 0.2756], ["O", "4c", 0.1459, 0.1636, 0.7628]], "relaxed_in": "r²SCAN", "starting_structure": "a calculated one from the Open Quantum Materials Database"}, "ground_state": {"method": "r²SCAN", "program": "dft", "energy_above_hull_meV_per_atom": 21, "magnetic_order": "none"}, "run_times": {"this_property": ["r²SCAN single point with band energies, 5 runs (20 atoms, 48 k-points): from 12 s (bands at 89 k-points) to 34 s (bands at 320 k-points) on 16 vCPUs (AMD EPYC), summing to 97 s.", "r²SCAN single point with band energies (20 atoms, 48 k-points, bands at 1 k-point): 12 s on 4 vCPUs (AMD EPYC).", "BoltzTraP2, band interpolation and Boltzmann transport (20 atoms, 3 bands, 310 irreducible k-points): 6 s on 4 vCPUs (AMD EPYC).", "Together these used 27 vCPU-minutes."]}}